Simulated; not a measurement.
{"formula": "C12H15Br3", "space_group": "P-1", "property": "band gap", "method": {"name": "HSE06, without phonons or spin–orbit coupling, but for the values that name the coupling", "program": "dft", "known_error": "In our tests on crystals of molecules or rare-gas atoms, HSE06's gap was 2 to 4.6 eV narrower than our G₀W₀'s and 3.8 narrower than one measured band gap, though 0.3 above one edge of absorption."}, "notes": ["HSE06's band edges were sought on its k-mesh, at points where the ground state's bands lie at or near their edges, and where its own levels pointed to a narrower gap. So a place that symmetry doesn't fix is usually taken from those bands, and is only rough.", "Coordinates of k are in the reciprocal axes of the conventional cell."], "values": {"band_gap_eV": 4.02, "gap_type": "indirect", "valence_top_at": "zone-boundary point k = (0, 0, 0.5)", "conduction_bottom_at": "Γ", "least_direct_gap_eV": 4.12, "least_direct_gap_at": "near k = (0.02, 0.06, 0.3)", "band_gap_with_spin_orbit_eV": 4.02}, "structure": {"cell": {"a": 9.338, "b": 9.377, "c": 9.382, "alpha": 118.23, "beta": 108.58, "gamma": 101.57}, "sites": [["C", "2i", 0.0038, 0.1093, 0.362], ["C", "2i", 0.0755, 0.3045, 0.2115], ["C", "2i", 0.087, 0.8552, 0.8949], ["C", "2i", 0.1237, 0.9458, 0.8187], ["C", "2i", 0.1587, 0.8317, 0.1599], ["C", "2i", 0.2042, 0.9171, 0.0725], ["C", "2i", 0.2797, 0.0879, 0.9105], ["C", "2i", 0.3116, 0.1862, 0.8278], ["C", "2i", 0.3618, 0.0574, 0.1655], ["C", "2i", 0.4004, 0.1383, 0.0808], ["C", "2i", 0.4315, 0.7173, 0.8234], ["C", "2i", 0.4912, 0.1219, 0.3525], ["H", "2i", 0.0066, 0.9993, 0.6224], ["H", "2i", 0.0257, 0.759, 0.1], ["H", "2i", 0.0642, 0.3982, 0.1759], ["H", "2i", 0.1204, 0.3774, 0.3594], ["H", "2i", 0.1308, 0.1795, 0.3976], ["H", "2i", 0.1729, 0.2669, 0.185], ["H", "2i", 0.2127, 0.9218, 0.3083], ["H", "2i", 0.2461, 0.273, 0.844], ["H", "2i", 0.2667, 0.0948, 0.6799], ["H", "2i", 0.3372, 0.7151, 0.7176], ["H", "2i", 0.3859, 0.7119, 0.9145], ["H", "2i", 0.4082, 0.9185, 0.656], ["H", "2i", 0.4423, 0.0711, 0.418], ["H", "2i", 0.4423, 0.271, 0.8904], ["H", "2i", 0.4514, 0.7326, 0.5541], ["Br", "2i", 0.0241, 0.7128, 0.4325], ["Br", "2i", 0.2469, 0.6473, 0.1294], ["Br", "2i", 0.4399, 0.4808, 0.6884]], "relaxed_in": "r²SCAN+rVV10", "starting_structure": "a measured one from the Crystallography Open Database"}, "ground_state": {"method": "r²SCAN+rVV10", "program": "dft", "energy_above_hull_meV_per_atom": 81, "band_gap_eV": 3.29, "magnetic_order": "none"}, "notes_on_the_results": {"notes": ["Spin–orbit coupling doesn't change the gap in r²SCAN on this structure, and so is taken not to change HSE06's."]}, "run_times": {"this_property": ["HSE06 single point with band energies (60 atoms, 8 k-points, bands at 6 k-points): 63 s on 16 vCPUs (Intel Xeon).", "r²SCAN single point, 2 runs (60 atoms): 18 s (3×3×3 k-mesh) and 31 s (4×4×4 k-mesh) on 16 vCPUs (Intel Xeon).", "r²SCAN single point with band energies, 3 runs (60 atoms, 3×3×3 k-mesh): from 32 s (bands at 45 k-points) to 47 s (bands at 106 k-points) on 16 vCPUs (Intel Xeon), summing to 2.1 min.", "r²SCAN+SOC single point with band energies (60 atoms, 3×3×3 k-mesh, with a search for the band edges over many further k-points): 36 s on 16 vCPUs (Intel Xeon).", "Together these used 73 vCPU-minutes.", "Of these, the runs added for a study of the band edges with spin–orbit coupling (methods run: r²SCAN, r²SCAN+SOC) used 56 vCPU-minutes.", "A calculation may also rest on runs that weren't added for it."]}}